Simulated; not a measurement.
{"formula": "SrV2O(PO4)2", "space_group": "Pnma", "property": "band gap and magnetic moments under pressure", "method": {"name": "r²SCAN+U (U = 1 eV on V), from cells of slightly less and more volume with the shape and atoms relaxed, at 0 K", "program": "dft", "known_error": "In our tests of r²SCAN on nine mostly stiff crystals without moments, the gap's dE/d ln V was on average 1.0 eV from the measured one and its dE/dP 7 meV per GPa, though a soft crystal's error per GPa can be many times that, and those tests say nothing of a magnet's slopes."}, "notes": ["The remaining notes are on the crystal's structure and ground state.", "In our tests on oxides, the gap in r²SCAN with a U missed measured ones by 0.5 eV on average, and was about as often too wide as too narrow.", "r²SCAN+U can choose the wrong magnetic order, or give one to a crystal that really has none."], "caution": "Some of these results are doubtful; see the notes after them.", "structure": {"cell": {"a": 14.227, "b": 6.569, "c": 7.538}, "sites": [["Sr", "4c", 0.2189, 0.25, 0.1227], ["V", "4a", 0, 0, 0], ["V", "4c", 0.1169, 0.25, 0.6551], ["P", "4c", 0.3099, 0.25, 0.6111], ["P", "4c", 0.4386, 0.25, 0.1461], ["O", "4c", 0.0126, 0.25, 0.4975], ["O", "4c", 0.0551, 0.25, 0.8759], ["O", "4c", 0.2339, 0.25, 0.4656], ["O", "4c", 0.2508, 0.25, 0.7822], ["O", "4c", 0.4902, 0.25, 0.3283], ["O", "8d", 0.1262, 0.5638, 0.6393], ["O", "8d", 0.1264, 0.5611, 0.1014]], "relaxed_in": "r²SCAN+U (U = 1 eV on V)", "starting_structure": "a measured one from the Crystallography Open Database"}, "values": {"gap_slope_with_pressure_meV_per_GPa": 6.7, "gap_slope_with_log_volume_eV": -0.62, "least_direct_gap_slope_with_log_volume_eV": -0.62, "log_moment_slope_with_log_volume": 0.09, "hydrostatic_bulk_modulus_GPa": 92.0}, "ground_state": {"method": "r²SCAN+U", "program": "dft", "energy_above_hull_meV_per_atom": 0, "band_gap_eV": 0.92, "magnetic_order": "ferromagnetic", "kind_of_order_is_decided_in_this_method": false}, "notes_on_the_results": {"notes": ["With 2% less and more volume (steps of 0.02 in ln V), and the shape and atoms relaxed, in the same magnetic order, the pressure changes by +1.86 and −1.81 GPa, which is a bulk modulus of 92.0 GPa. Each 1% of volume changes a by 0.15%, b by 0.21% and c by 0.65%.", "The r²SCAN+U gap changes by +14 meV when squeezed and by −11 meV when stretched, so dE/d ln V is −0.62 eV and dE/dP is 6.7 meV per GPa.", "The gap stays direct, so the least direct gap has nearly the same slope.", "The integral of the spin density's size, which is 0.31 μB per atom, changes by −0.16% when squeezed and by +0.21% when stretched, so d ln m/d ln V is 0.09. The net moment doesn't change.", "A slope of under 1 eV in the volume is within the method's error, so even its sign is unsure.", "The remaining notes are on the crystal's structure and ground state.", "The magnetic order is undecided, since the lowest states are too close to rank with confidence."]}, "run_times": {"this_property": ["r²SCAN+U relaxation in a fixed cell, 6 runs (56 atoms, 60 k-points, spin-polarised): from 61 s (1 step) to 3.4 min (6 steps) on 16 vCPUs (AMD EPYC), summing to 16 min.", "r²SCAN+U single point with band energies, 3 runs (56 atoms, 60 k-points, bands at 26 k-points, spin-polarised): 65 to 79 s each on 16 vCPUs (AMD EPYC), summing to 3.7 min.", "Together these used 5.3 vCPU-hours."]}}